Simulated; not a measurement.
{"formula": "MgRhGe", "space_group": "Pnma", "property": "plasma frequency and Fermi velocity", "method": {"name": "r²SCAN", "program": "The DFT code and BoltzTraP2 26.3.1", "known_error": "In our tests on 28 metals, its plasma frequencies missed the measured ones by 13% in the median and were mostly too high, most of all in the magnets Fe and FeSn, at 1.7 and 2.6 times the measured."}, "notes": ["BoltzTraP2 interpolated the bands from 470 irreducible k-points. The sums over the Fermi surface are at 300 K, without spin–orbit coupling. The plasma frequency is Drude's, unscreened. All electrons are taken to have one mean free path λ, which isn't calculated. Correlations that make electrons heavier are left out."], "values": {"plasma_frequency_eV": 4.3, "rms_fermi_velocity_1e5_m_per_s": 5.55, "resistivity_times_mean_free_path_1e-16_ohm_m2": 15.5, "lowest_plasma_frequency_eV": 3.35, "highest_plasma_frequency_eV": 5.41, "resistivity_times_mean_free_path_along_best_axis_1e-16_ohm_m2": 10.2, "resistivity_times_mean_free_path_along_worst_axis_1e-16_ohm_m2": 22.6}, "structure": {"cell": {"a": 6.629, "b": 4.09, "c": 7.186}, "sites": [["Mg", "4c", 0.0113, 0.25, 0.1744], ["Rh", "4c", 0.1556, 0.25, 0.5463], ["Ge", "4c", 0.2892, 0.25, 0.8693]], "relaxed_in": "r²SCAN", "starting_structure": "a calculated one from the Alexandria database"}, "ground_state": {"method": "r²SCAN", "program": "dft", "energy_above_hull_meV_per_atom": 0, "magnetic_order": "none"}, "notes_on_the_results": {"notes": ["The plasma frequency is 5.41 eV along b, 3.86 along c and 3.35 along a, with a root mean square of 4.30. On their own k-mesh, these sums have 0.37 states per eV and atom at the Fermi level.", "The resistivity times λ is 10.2 × 10⁻¹⁶ Ω m² along b, 19.4 along c and 22.6 along a, with a harmonic mean of 15.5."]}, "run_times": {"this_property": ["r²SCAN single point with band energies, 5 runs (12 atoms, 224 k-points): from 7 s (bands at 189 k-points) to 18 s (bands at 320 k-points) on 16 vCPUs (AMD EPYC), summing to 65 s.", "BoltzTraP2, band interpolation and Boltzmann transport, 3 runs (12 atoms, 5 bands): from 3 s (81 irreducible k-points) to 5 s (470 irreducible k-points) on 4 vCPUs (Intel Xeon), summing to 13 s.", "Together these used 18 vCPU-minutes."]}}